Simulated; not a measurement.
{"formula": "TiPd4", "space_group": "I4/m", "property": "plasma frequency and Fermi velocity", "method": {"name": "r²SCAN", "program": "The DFT code and BoltzTraP2 26.3.1", "known_error": "In our tests on 28 metals, its plasma frequencies missed the measured ones by 13% in the median and were mostly too high, most of all in the magnets Fe and FeSn, at 1.7 and 2.6 times the measured."}, "notes": ["BoltzTraP2 interpolated the bands from 3162 irreducible k-points. The sums over the Fermi surface are at 300 K, without spin–orbit coupling. The plasma frequency is Drude's, unscreened. All electrons are taken to have one mean free path λ, which isn't calculated. Correlations that make electrons heavier are left out."], "structure": {"cell": {"a": 6.222, "c": 3.85}, "sites": [["Ti", "2a", 0, 0, 0], ["Pd", "8h", 0.2032, 0.401, 0]], "relaxed_in": "r²SCAN", "starting_structure": "a calculated one from the Alexandria database"}, "values": {"plasma_frequency_eV": 2.74, "rms_fermi_velocity_1e5_m_per_s": 2.04, "resistivity_times_mean_free_path_1e-16_ohm_m2": 14.9, "lowest_plasma_frequency_eV": 2.72, "highest_plasma_frequency_eV": 2.77, "resistivity_times_mean_free_path_along_best_axis_1e-16_ohm_m2": 13.0, "resistivity_times_mean_free_path_along_worst_axis_1e-16_ohm_m2": 16.1}, "ground_state": {"method": "r²SCAN", "program": "dft", "energy_above_hull_meV_per_atom": 76, "magnetic_order": "none"}, "notes_on_the_results": {"notes": ["The plasma frequency is 2.72 eV in the ab plane and 2.77 along c, with a root mean square of 2.74. On their own k-mesh, these sums have 1.02 states per eV and atom at the Fermi level.", "The resistivity times λ is 16.1 × 10⁻¹⁶ Ω m² in the ab plane and 13.0 along c, with a harmonic mean of 14.9."]}, "run_times": {"this_property": ["r²SCAN single point with band energies, 5 runs (5 atoms, 640 k-points): from 13 s (bands at 168 k-points) to 21 s (bands at 395 k-points) on 4 vCPUs (AMD EPYC), summing to 87 s.", "r²SCAN single point with band energies, 3 runs (5 atoms, 640 k-points): from 10 s (bands at 1,581 k-points) to 13 s (bands at 1,155 k-points) on 16 vCPUs (AMD EPYC), summing to 35 s.", "BoltzTraP2, band interpolation and Boltzmann transport, 4 runs (5 atoms, 4 bands): from 3 s (168 irreducible k-points) to 67 s (3,162 irreducible k-points) on 4 vCPUs (AMD EPYC), summing to 82 s.", "Together these used 21 vCPU-minutes."]}}